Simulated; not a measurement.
{"formula": "Cr3O4", "space_group": "I4_1/amd", "property": "magnetic ordering temperature, exchange couplings and magnons", "method": {"name": "r²SCAN linear response, with a classical Monte Carlo", "program": "The DFT code and UppASD 6.0.2"}, "notes": ["These values belong to the calculated collinear order, which may well not be the real one, and another order would have others.", "The spins are turned slightly, with all the electrons free to relax, and the energy is mapped on E = −Σ J e·e over pairs of unit vectors, so a positive J favours parallel spins.", "The response leaves out the U with which the crystal was relaxed.", "The model leaves out anisotropy, which can hold a collinear order against a small gain.", "The Curie–Weiss temperature is much rougher than an ordering temperature, and can have the wrong sign where couplings compete.", "A coupling's neighbours are the number of such pairs that an atom of its first site has, on average.", "An element's sites are numbered as they come in the structure.", "The remaining notes are on the crystal's structure and ground state.", "In our tests on oxides, the gap in r²SCAN with a U missed measured ones by 0.5 eV on average, and was about as often too wide as too narrow.", "r²SCAN+U can choose the wrong magnetic order, or give one to a crystal that really has none."], "caution": "Some of these results are doubtful; see the notes after them.", "structure": {"origin_choice": 2, "cell": {"a": 6.201, "c": 7.571}, "sites": [["Cr", "4a", 0, 0.75, 0.125], ["Cr", "8d", 0, 0, 0.5], ["O", "16h", 0, 0.0443, 0.2391]], "relaxed_in": "r²SCAN+U (U = 1 eV on Cr)", "starting_structure": "a calculated one from the Open Quantum Materials Database"}, "values": {"neel_temperature_K": null, "mean_field_temperature_K": null, "curie_weiss_temperature_K": -42, "model_keeps_the_order": false, "magnon_bandwidth_meV": null, "mean_spins_with_what_they_induce_μB": {"Cr1": 3.79, "Cr2": 2.91}, "chief_couplings": [{"pair": "Cr2–Cr2", "distance_Å": 2.9, "neighbours": 4, "spins": "opposed", "J_meV": -16.9}, {"pair": "Cr2–Cr2", "distance_Å": 3.1, "neighbours": 2, "spins": "parallel", "J_meV": 5.0}, {"pair": "Cr1–Cr2", "distance_Å": 3.23, "neighbours": 2, "spins": "parallel", "J_meV": -2.3}, {"pair": "Cr1–Cr2", "distance_Å": 3.23, "neighbours": 2, "spins": "opposed", "J_meV": -1.6}, {"pair": "Cr1–Cr2", "distance_Å": 3.59, "neighbours": 8, "spins": "half opposed", "J_meV": 5.2}, {"pair": "Cr1–Cr2", "distance_Å": 4.98, "neighbours": 4, "spins": "half opposed", "J_meV": 2.9}, {"pair": "Cr1–Cr1", "distance_Å": 3.63, "neighbours": 4, "spins": "opposed", "J_meV": -4.9}]}, "ground_state": {"method": "r²SCAN+U", "program": "dft", "energy_above_hull_meV_per_atom": 81, "magnetic_order": "antiferromagnetic", "kind_of_order_is_decided_in_this_method": false}, "notes_on_the_results": {"notes": ["In this calculation it is an insulator.", "All of one atom's couplings add up to: Cr1 +20.6, Cr2 +76.7 meV. In such a sum each counts as positive where it favours this order. The model fades them out between 7 and 14 Å, and each sum is of the faded ones, though the chief couplings are given whole. In the model, parallel spins lie 37 meV per spin above this order, with the structure held.", "Cooled in UppASD, the model ends in a spiral or canted state, 5.4 meV per spin below this order. That gain is 15.9% of the cooled state's energy. In that state the Cr1–Cr2 pairs at 3.59 Å that are opposed in this order have a mean cosine of +0.26, and the Cr1–Cr2 pairs at 3.59 Å that are parallel in this order have a mean cosine of +0.26.", "In a classical Monte Carlo (UppASD) the cooled state orders at 146 K, against 295 K in mean field. Since that state isn't the collinear order that was calculated, neither of its temperatures is given as a value. Couplings from small turns may not hold so far from the calculated order, so they suggest only that turning some spins would lower it.", "The response is on a k-mesh of 216 points, with a smearing of 0.05 eV.", "With the same couplings, quantum spins that all had one S would have mean-field and Curie–Weiss temperatures (S + 1)/S times as large as these classical ones. But the model's moments differ in size, and if the real spins do too, no such factor holds.", "For Cr, Mn, Fe and Ni, r²SCAN's couplings are usually too strong (judging by Alaei et al., arXiv:2504.15764). Classical spins order too low, which partly hides that in the temperature.", "The remaining notes are on the crystal's structure and ground state.", "The lowest calculated mixture of competing phases rests on the fitted energy of Cr, with which that metal's compounds are usually off by 0.1 eV for each of its atoms, and seldom by over 0.3. Alloys and other metal-rich compounds of Cr are left out in r²SCAN+U, and one of them might lower the mixture.", "The magnetic order is undecided, since the states that were compared may fill their orbitals differently.", "In its magnetic order, a distortion shifts atoms by up to 0.03 Å, which is averaged out in the structure that is given."]}, "run_times": {"this_property": ["r²SCAN single point (14 atoms, 5×5×5 k-mesh, spin-polarised, light settings): 36 s on 4 vCPUs (AMD EPYC).", "r²SCAN single point with exchange couplings (14 atoms, 6×6×6 k-mesh, spin-polarised): 8.4 min on 16 vCPUs (Intel Xeon).", "UppASD, classical Heisenberg Monte Carlo temperature scan with the model's ground state (6 spins and 1,414 couplings per cell, supercells of some thousands of spins): 10 min on 2 vCPUs (AMD EPYC).", "Together these used 2.6 vCPU-hours."]}}